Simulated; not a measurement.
{"property": "migration barrier of a dopant or an impurity", "host": "LiTaO3", "host_structure": "rhombohedral", "guest": "V", "defect": "interstitial V", "charge": 5, "unpaired_electrons": 0, "choice_of_charge": "A rough first look in r²SCAN tried the charges +5, +4, +3 and +2. This one was taken as the lowest of those over part of the gap. It needn't be the stable one at a given Fermi level.", "definition": "The highest point of the lowest path that was found on which the guest can travel without end in at least one direction, counted from the defect's lowest form (a form is a relaxed local minimum), at a fixed charge and spin. As for diffusion in equilibrium, the path needn't pass through that form, though a guest that starts there has to get out of it first. The guest may take a host atom's site while that atom stays beside it (within 3.3 Å for the lowest form, unless the path has a lower one, and about 4.7 Å on the way, or 0.3 Å more in the larger cell). It leaves out the energy to form the defect, and any trapping at others.", "method": "Plane-wave PAW DFT in our DFT code, on the host's r²SCAN lattice, with the supercell fixed and all atoms free. Forms were relaxed from many starts and joined by climbing-image elastic bands, in r²SCAN at 420 eV, in 80 sites with one mean-value k-point. The search then went on from its low forms and hops in 250 sites with the Γ point. In all it took 203 relaxations and 138 bands in r²SCAN. r²SCAN's barrier is from single points on the deciding structures, at 520 eV with one mean-value k-point. HSE06's adds to each of those the change from r²SCAN to HSE06 in the 80-site cell, where both relaxed the forms and the bands. HSE06 had no search of its own. The barrier has no spin polarisation. Single points at 420 eV, with the searches' k-points, then tested the lowest form and the highest saddle against r²SCAN's triplet and, if that lay under 2.5 eV above, against a start with opposite spins. Warnings about magnetism can come from those. A charged cell has a uniform background, and no correction, which would nearly cancel in a barrier. There is no zero-point, thermal, spin–orbit or added dispersion term.", "known_errors": "Against measured barriers of interstitials, r²SCAN missed 13 in covalent semiconductors, mostly silicon, by 0.11 eV on average (at worst 0.75 too low); 5 of H, Li and He in TiO₂, SnO₂ and In₂O₃ by 0.42 eV on average (at worst 1.15 too low); and 10 loosely measured ones, most in nitrides, by 0.43 eV on average (at worst 1.15 too low). HSE06 did about as well. None was of a halogen or in HfO₂, ZrO₂ or Al₂O₃, and a measured barrier can include trapping or be along a harder direction. The search can miss a lower form or path. A second one, with other random starts and twice the effort, moved 3 of 97 barriers by over 0.1 eV. VASP, on the same structures, came within 0.02 eV of 18 r²SCAN barriers of closed-shell defects in hosts with a gap, on average, and 0.11 at worst.", "doubts": ["Some of these results are doubtful; see the notes after them."], "migration_barrier_eV": {"r2SCAN": 3.21, "HSE06": 3.15}, "r2SCAN_barrier_is_for_travel": "in all three dimensions", "directions": {"about": "These are r²SCAN's as relaxed, and those by extent count from form A. Directions and planes are in the conventional cell, and stand for their equivalents, which together may span more dimensions than one path does. All but the lowest had a lighter search, and so are upper bounds.", "r2SCAN_barriers_by_extent_of_travel_eV": {"in all three dimensions": 3.21}, "if_it_never_rests_on_a_host_site": {"r2SCAN_barrier_eV": 3.44, "from_a_form_whose_r2SCAN_energy_is_eV": 0.77, "which_is": "V between the sites. Nearest to the guest are 6 O at 1.83 to 1.92 Å and 1 Li at 2.29 Å."}}, "path": {"about": "Structures and energies here are r²SCAN's as relaxed, before the final single points, and energies count from form A. A letter stands for all of a form's copies by symmetry, and a hop may be taken either way. Up to five of the lowest forms are listed, with those on the path. Other atoms than those named may lie well off their sites.", "forms": {"A": {"r2SCAN_energy_eV": 0.0, "is": "V on a site of Li, with a displaced Li atom 3.1 Å from it. Nearest to the guest are 3 O at 1.75 to 1.77 Å and 3 O at 2.04 to 2.10 Å."}, "B": {"r2SCAN_energy_eV": 0.37, "is": "V 0.4 Å from a site of Ta, with a displaced Li atom 2.5 Å from it, and a host atom on another element's site. Nearest to the guest are 4 O at 1.70 to 1.92 Å."}, "C": {"r2SCAN_energy_eV": 0.49, "is": "V 0.5 Å from a site of Ta, with a displaced Li atom 2.9 Å from it, and a host atom on another element's site. Nearest to the guest are 3 O at 1.69 to 1.73 Å and 1 O at 2.11 Å."}, "D": {"r2SCAN_energy_eV": 0.77, "is": "V between the sites. Nearest to the guest are 6 O at 1.83 to 1.92 Å and 1 Li at 2.29 Å."}, "E": {"r2SCAN_energy_eV": 0.93, "is": "V 0.4 Å from a site of Li, with a displaced Li atom 2.2 Å from it. Nearest to the guest are 6 O at 1.82 to 1.93 Å and 1 Li at 2.23 Å."}, "F": {"r2SCAN_energy_eV": 1.01, "is": "V 0.7 Å from a site of Ta, with a displaced Ta atom 2.8 Å from it. Nearest to the guest are 3 O at 1.69 Å."}, "G": {"r2SCAN_energy_eV": 2.34, "is": "V on a site of Li, with a displaced Li atom 3.1 Å from it. Nearest to the guest are 5 O at 1.65 to 2.07 Å."}, "H": {"r2SCAN_energy_eV": 2.35, "is": "V between the sites, with a displaced Li atom 4.4 Å from it. Nearest to the guest are 4 O at 1.67 to 1.76 Å."}, "I": {"r2SCAN_energy_eV": 2.43, "is": "V between the sites, with a displaced Ta atom 3.2 Å from it. Nearest to the guest are 4 O at 1.67 to 1.76 Å."}}, "hops": [{"hop": 1, "between": ["A", "D"], "largest_moves": "Li by 3.0 Å and V by 1.8 Å", "r2SCAN_energies_along_it_eV": [0.0, 0.31, 2.0, 2.6, 3.04, 3.07, 2.75, 2.24, 1.5, 0.89, 0.77]}, {"hop": 2, "between": ["A", "G"], "largest_moves": "Ta by 1.7 Å", "r2SCAN_energies_along_it_eV": [0.0, 0.25, 1.08, 1.76, 2.6, 3.08, 2.74, 2.44, 2.34]}, {"hop": 3, "between": ["G", "H"], "largest_moves": "V by 1.5 Å", "r2SCAN_energies_along_it_eV": [2.34, 2.41, 2.5, 3.02, 3.21, 2.93, 2.48, 2.41, 2.35], "is_the_highest": true}, {"hop": 4, "between": ["H", "I"], "largest_moves": "Li by 2.2 Å", "r2SCAN_energies_along_it_eV": [2.35, 2.46, 2.62, 2.73, 2.63, 2.47, 2.43]}, {"hop": 5, "between": ["F", "I"], "largest_moves": "V by 1.5 Å", "r2SCAN_energies_along_it_eV": [1.01, 1.2, 1.97, 2.93, 2.72, 2.49, 2.43]}], "a_sequence_of_hops_that_repeats": [1, 1, 2, 3, 4, 5, 5, 4, 3, 2], "at_the_highest_saddle": "Nearest to the guest are 3 O at 1.65 to 1.82 Å and 1 O at 2.06 Å."}, "r2SCAN_as_relaxed_by_sites_in_the_supercell_eV": {"80": 3.26, "250": 3.21}, "structures": {"about": "The cells are the host's r²SCAN ones. The atoms are those within 4.5 Å of the guest, in Å from it, as r²SCAN relaxed them. The saddle needn't lie beside the lowest form.", "space_group": "R3c (161)", "conventional_cell_ang": [[5.137, 0.0, 0.0], [-2.568, 4.449, 0.0], [0.0, 0.0, 13.802]], "supercell_ang": [[0.0, 0.0, -13.802], [0.0, 14.829, 4.601], [12.842, 7.414, -4.601]], "lowest_form": ["V 0.00 0.00 0.00", "O 0.80 1.39 0.71", "O 0.78 -1.43 0.69", "O -1.63 0.00 0.69", "O -0.62 1.32 -1.42", "O 1.45 -0.16 -1.43", "O -0.86 -1.27 -1.43", "Ta -0.01 -0.01 -2.99", "Li -0.06 -3.01 -0.58", "Ta -0.03 3.07 -0.59", "Ta 2.67 -1.54 -0.58", "Ta -2.69 -1.54 -0.57", "O 3.17 -0.07 0.75", "O -1.60 -2.75 0.74", "O -1.56 2.79 0.76", "O 1.63 0.19 3.06", "O -1.02 1.32 3.06", "O -0.70 -1.54 3.09", "Ta 2.71 1.45 1.84", "Ta -2.63 1.63 1.83", "Li 2.56 1.49 -2.19", "Ta -0.13 -3.10 2.00", "Li -2.61 1.47 -2.19", "O 1.79 -2.97 -1.52", "O 1.61 3.14 -1.53", "O -3.55 -0.17 -1.53", "Li 2.60 -1.50 2.53", "Li -0.03 3.00 2.53", "Li -2.64 -1.51 2.54", "Li 0.04 -3.01 -2.65", "Ta -0.01 0.02 4.05", "O 0.97 1.32 -3.84", "O -1.67 0.17 -3.83", "O 0.64 -1.54 -3.87", "O 0.63 4.33 0.78", "O 3.41 -2.74 0.78", "O -4.08 -1.62 0.80", "O 0.59 -4.36 0.71"], "highest_saddle": ["V 0.00 0.00 0.00", "O 1.19 0.68 0.92", "O -1.39 -0.76 0.79", "O -0.45 0.78 -1.58", "O -1.07 1.63 0.67", "O 1.61 -0.67 -1.32", "O -0.63 -1.89 -1.49", "O 1.18 -2.27 0.76", "Ta 0.26 -0.82 -2.94", "Ta -2.36 0.90 1.87", "Li 0.34 2.34 2.21", "O -0.73 0.66 3.14", "Ta -2.39 -2.22 -0.54", "Li -2.42 0.83 -2.18", "Ta 0.36 2.42 -2.44", "O 2.00 2.47 -1.57", "Ta 2.82 -2.14 -0.50", "Li 0.25 -3.55 -0.60", "Li 2.91 0.75 -2.05", "O 3.49 -0.70 0.80", "O -3.25 -0.81 -1.50", "Ta 3.05 0.81 1.89", "Li -1.13 3.52 0.19", "O -1.31 -3.41 0.73", "O 1.99 -0.44 3.15", "O -0.38 -2.18 3.13", "O 1.12 0.83 -3.69", "O 0.82 3.76 0.87", "Li -2.30 -2.18 2.53", "O -3.88 1.03 0.73", "Ta 0.28 -3.61 1.91", "Ta 0.31 -0.63 4.05", "O -1.33 -0.51 -3.86", "O -0.68 3.73 -1.62", "O -3.19 2.53 -1.59", "Li 2.88 -2.13 2.51", "O 2.22 2.29 3.01", "Li 2.55 3.59 0.11", "O -3.17 -0.50 3.03", "O 2.07 -3.59 -1.54", "O 3.81 2.13 0.73"]}, "notes_on_the_results": {"doubts": ["The lowest form's or the saddle's largest moves, in the smaller cell and then in HSE06, add up to over 0.8 Å, so HSE06's value is less sure."]}, "warnings_in_any_run_including_those_set_aside": {"cutoff_below_recommended": "The cutoff of 420 eV is below the recommended 500 eV.", "changed_orbitals": "An atom's p, d or f electrons moved to other orbitals or atoms between two SCF runs.", "changed_spin": "The magnetic moment of an atom or the cell changed by 0.3 Bohr magnetons between two SCF runs.", "neb_end_point": "The last end point has a residual force of 1.79 eV/Å, so the barrier from this end point is underestimated.", "neb_electronic_states": "The barrier may be based on energies from two different electronic states.", "barrier_in_doubt": "The path is highest at an end point, so it has no barrier, to the accuracy of force_tolerance.", "lost_moment": "An atom or the cell lost its initial magnetic moment."}, "run_times": ["a first look at one charge, with several r²SCAN relaxations side by side, in our DFT code (81 atoms): 436 s on 16 vCPUs (AMD EPYC).", "a stretch of the search, which is many r²SCAN relaxations and elastic bands, in our DFT code, 6 runs (81 to 251 atoms): 598 to 8,154 s each on 16 vCPUs (AMD EPYC).", "r²SCAN single point, in our DFT code, 2 runs (81 atoms): 23 to 24 s each on 16 vCPUs (AMD EPYC).", "r²SCAN single point, at the higher cutoff and on the finer mesh, in our DFT code, 6 runs (251 atoms): 58 to 68 s each on 16 vCPUs (AMD EPYC).", "relaxations in r²SCAN and then in HSE06, in our DFT code (81 atoms): 71 s on 16 vCPUs (AMD EPYC).", "elastic bands in r²SCAN and then in HSE06, with their ends' relaxations, in our DFT code, 5 runs (81 atoms): 375 to 667 s each on 16 vCPUs (AMD EPYC).", "HSE06 single point, in our DFT code (81 atoms): 41 s on 16 vCPUs (AMD EPYC).", "r²SCAN single points that test a closed shell against spin-polarised states, in our DFT code, 2 runs (81 to 251 atoms): 52 to 300 s each on 16 vCPUs (AMD EPYC).", "r²SCAN and HSE06 single points that test a closed shell against spin-polarised states, in our DFT code (81 atoms): 175 s on 16 vCPUs (AMD EPYC)."]}